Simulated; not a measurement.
{"material": "amorphous Ti₅₉Pb₄₁ oxide", "nominal_atomic_percent": {"O": 61.39, "Pb": 15.83, "Ti": 22.78}, "how_its_cells_were_made": "The learned potential PET-MAD-S 1.6 cooled 6 melts of about 101 atoms (starting temperature 3300 to 4000 K) at 72 to 87 K/ps, with its pressure corrected to DFT's, to 45% of their starting temperature, and then to 300 K in a few ps. VASP, in r²SCAN+rVV10 without spin, then relaxed each glass's atoms and volume at 0 K. Springs kept the hot anions from pairing. So fast a quench leaves more disorder than a real glass has, and the composition may really crystallise or unmix.", "cell": "Number 3 of 6. One cell's values scatter about the glass's.", "atoms_in_the_cell": {"O": 62, "Pb": 16, "Ti": 23}, "structure": {"method": "A learned potential's quench, last relaxed in r²SCAN+rVV10 by our DFT code.", "cubic_cell_side_angstrom": 11.244, "positions_angstrom": {"O": [[9.12, 1.43, 4.77], [10.53, 1.32, 10.83], [2.12, 10.82, 1.24], [3.52, 8.82, 2.76], [8.13, 8.03, 8.4], [7.9, 3.01, 9.75], [4.32, 10.77, 9.45], [7.68, 10.08, 1.37], [9.67, 1.97, 8.35], [9.41, 5.51, 2.66], [1.2, 7.65, 7.11], [1.66, 2.53, 1.21], [10.61, 10.57, 1.04], [9.62, 4.09, 0.34], [2.67, 0.09, 3.77], [5.29, 5.79, 3.21], [1.96, 5.64, 8.32], [5.8, 5.18, 6.44], [7.43, 3.42, 4.19], [10.21, 7.12, 0.44], [8.11, 6.32, 10.46], [7.25, 7.21, 1.81], [1.02, 3.54, 3.79], [8.53, 1.35, 1.3], [0.84, 9.15, 4.25], [4.41, 11.05, 5.9], [2.82, 4.98, 1.84], [0.38, 5.3, 5.74], [3.17, 4.74, 5.65], [0.68, 0.07, 5.79], [5.72, 1.66, 8.72], [0.13, 3.78, 9.64], [5.6, 9.42, 7.34], [3.09, 8.58, 8.68], [2.61, 4.24, 10.59], [9.39, 5.35, 7.38], [7.51, 2.83, 6.93], [9.36, 9.23, 10.54], [10.6, 9.73, 7.29], [6.56, 9.39, 4.22], [4.79, 7.01, 0.42], [0.92, 9.02, 10.2], [1.07, 3.13, 7.21], [3.45, 3.0, 8.49], [2.54, 2.14, 5.17], [6.21, 0.81, 4.43], [1.0, 8.42, 1.73], [2.32, 6.84, 10.6], [0.4, 1.11, 2.68], [7.25, 4.67, 1.32], [1.92, 1.04, 10.23], [4.19, 1.97, 11.12], [10.27, 7.62, 5.77], [4.95, 4.49, 0.4], [9.19, 8.55, 3.26], [2.85, 0.54, 7.66], [7.88, 0.19, 9.89], [7.3, 0.29, 6.76], [3.75, 2.4, 2.61], [2.5, 9.64, 6.36], [10.87, 6.98, 8.95], [4.75, 5.92, 9.02]], "Pb": [[10.89, 7.0, 3.53], [0.25, 0.42, 8.37], [9.94, 3.27, 6.52], [3.15, 6.37, 3.52], [10.27, 10.94, 3.78], [6.64, 2.6, 0.36], [7.14, 5.57, 4.66], [9.55, 3.05, 2.78], [3.29, 9.1, 11.14], [4.06, 6.6, 6.95], [4.73, 3.06, 6.5], [7.21, 5.13, 8.46], [6.61, 9.46, 9.62], [0.83, 5.19, 0.55], [4.79, 0.31, 2.69], [8.65, 9.05, 6.5]], "Ti": [[0.71, 9.19, 6.13], [10.86, 6.38, 6.98], [6.1, 10.52, 5.71], [7.56, 8.81, 2.69], [2.47, 0.35, 5.76], [1.51, 7.56, 9.02], [3.42, 3.38, 1.01], [3.71, 1.35, 9.48], [1.92, 2.02, 3.23], [2.02, 9.67, 2.81], [5.87, 5.95, 1.5], [9.28, 7.54, 9.79], [9.87, 2.85, 10.08], [1.62, 3.87, 5.55], [7.48, 1.9, 5.23], [0.96, 0.88, 0.59], [1.82, 3.92, 8.78], [7.44, 1.55, 8.42], [8.87, 11.14, 0.32], [11.03, 8.85, 0.4], [3.85, 10.07, 7.72], [8.81, 5.66, 0.94], [3.92, 5.75, 10.55]]}}, "density": {"method": "The volume that VASP's r²SCAN+rVV10 gave after the learned potential's quench.", "known_error": "It was 4% from the measured density (root mean square) in 45 oxide glasses and dense films.", "g_per_cm3": 6.32}, "thermal_conductivity": {"method": "Calculated by the harmonic theory of Allen and Feldman, in r²SCAN+rVV10 without spin, by our plane-wave PAW DFT code. That relaxed the cell's atoms again at its volume, to 0.003 eV/Å, and found its force constants by perturbation theory, at 500 eV and Γ. They were interpolated to 4×4×4 wavevectors, with the long-ranged forces of the Born charges. A mode's diffusivity sums its couplings to the others by the heat flux, and we gave that sum's delta function a Gaussian's standard deviation of 0.98 meV, which is four spacings of the lower half of the modes. The modes have Bose–Einstein statistics, and the structure is frozen at every temperature. Anharmonicity, the long free paths of sound waves, any electrons' heat and a film's interfaces are left out.", "known_error": "It usually reads low, and it failed its check on films. For about 55 bulk oxide glasses at room temperature, it gave a median 0.8 of the measured value, and 0.65 to 1.1 for eight in ten. About a quarter of those were measured as diffusivities, which we multiplied by our own heat capacities. For 19 oxide and nitride films the median was 0.8 too, but that range was 0.5 to 1.6, and it predicted the changes between one laboratory's films no better than assuming none. In–Zn and In–Ga–Zn oxides read 0.45 to 0.75, and no oxide of Hf or Zr could be checked. Other temperatures are nearly unchecked, and the cold values can be much lower still, as Si₃N₄'s was at 100 K.", "at_300_k_w_per_m_k": 0.74, "along_x_y_and_z_at_300_k_w_per_m_k": [0.722, 0.726, 0.773], "by_temperature_w_per_m_k": {"100 K": 0.346, "150 K": 0.498, "200 K": 0.608, "250 K": 0.686, "300 K": 0.74, "400 K": 0.808, "500 K": 0.845, "600 K": 0.867}}, "dielectric_response": {"method": "Perturbation theory in r²SCAN+rVV10 by our DFT code, on a shifted 2×2×2 mesh, with the ions' part from the harmonic modes at Γ. One soft mode can dominate that part in a cell.", "known_error": "These weren't themselves checked against measurements. In 356 oxide cells both constants were a median 2% above those of a method in VASP, whose static constant erred by about 25% against measured oxides. That one was 1.6 to 1.8 times too high for five of nine films with much La or Zr, and only 0.4 to 0.6 of the four highest measured constants, those of Nb₂O₅, SrTa₂O₆, LaLuO₃ and a bismuth borate.", "electronic_dielectric_constant": 5.51, "static_dielectric_constant": 31.5, "mean_born_charges_e": {"O": -2.73, "Pb": 3.3, "Ti": 5.06}}, "run_times": ["r²SCAN+rVV10 relaxation, perturbation theory with a field and Allen–Feldman sums in our DFT code (101 atoms): 652 s on 16 vCPUs (AMD EPYC)."]}